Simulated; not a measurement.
{"formula": "U2Ti", "space_group": "P6/mmm", "property": "electron–phonon coupling and superconductivity", "method": {"name": "An attempt at harmonic phonons and their coupling to the electrons by linear response in r²SCAN, without spin–orbit coupling", "program": "dft", "known_error": "In our tests, several metals that have been made had an imaginary phonon in PBEsol, and of the 48 that didn't, three had one in r²SCAN. None of those had U or a heavier element."}, "notes": ["The remaining notes are on the crystal's structure and ground state.", "DFT can miss strong correlation in the 5f bands of uranium, so the real states at the Fermi level may be quite different."], "caution": "The crystal's structure or ground state is in some doubt; see the notes after the results.", "values": {"electron_phonon_coupling_lambda": null, "superconducting_temperature_K": null}, "structure": {"cell": {"a": 4.749, "c": 2.784}, "sites": [["U", "2c", "1/3", "2/3", 0], ["Ti", "1b", 0, 0, 0.5]], "relaxed_in": "r²SCAN", "starting_structure": "a measured one from the Crystallography Open Database"}, "ground_state": {"method": "r²SCAN", "program": "dft", "energy_above_hull_meV_per_atom": 0, "magnetic_order": "none"}, "notes_on_the_results": {"notes": ["No value is given. In r²SCAN it has an imaginary harmonic phonon, of 7.4i meV at q = (0, 0, 0.5) in the reciprocal axes of the cell that is given. The crystal may distort, or be held by its atoms' own motion, or the functional may be wrong. In that phonon, U has 100% of the atoms' mean square displacement. That displacement is 100% along c. Of the mean square motion between U and its nearest neighbours (U), 40% is along the bonds and the rest across them. r²SCAN treats the f electrons of U as ordinary band electrons, which is wrong where they are nearly localised. Spin–orbit coupling is left out, which may matter with U.", "The remaining notes are on the crystal's structure and ground state.", "Its volume ends 5% smaller than in the measured structure from which it began, which is beyond the usual error."]}, "run_times": {"this_property": ["r²SCAN single point (3 atoms, 200 k-points): 4 s on 4 vCPUs (AMD EPYC).", "r²SCAN relaxation (3 atoms, 832 k-points, 4 steps): 20 s on 4 vCPUs (Intel Xeon).", "r²SCAN relaxation (3 atoms, 4,704 k-points, 4 steps): 24 s on 16 vCPUs (AMD EPYC).", "r²SCAN DFPT electron–phonon coupling with its ground state, Boltzmann resistivity and Eliashberg equations, stopped early after an imaginary phonon (3 atoms, 972 k-points, 36-point q-mesh): 2.0 min on 16 vCPUs (Intel Xeon).", "Together these used 40 vCPU-minutes."]}}